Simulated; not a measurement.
{"material": "amorphous Ge₃₅Te₃₅Se₃₀", "nominal_atomic_percent": {"Ge": 35.0, "Se": 30.0, "Te": 35.0}, "how_its_cells_were_made": "A learned potential (a NEP) cooled 6 melts of about 100 atoms (starting temperature 1200 K) at 0.7 K/ps, under 0.3 GPa, and another, PET-MAD, annealed them. VASP, in r²SCAN+rVV10 without spin, then relaxed each glass's atoms and volume at 0 K. The melts were cooled under a load, which was chosen to bring six trial glasses near their measured densities. So fast a quench leaves more disorder than a real glass has, and the composition may really crystallise or unmix.", "cell": "Number 6 of 6. One cell's values scatter about the glass's.", "atoms_in_the_cell": {"Ge": 35, "Se": 30, "Te": 35}, "structure": {"method": "A learned potential's quench, last relaxed in r²SCAN+rVV10 by our DFT code.", "cubic_cell_side_angstrom": 14.619, "positions_angstrom": {"Ge": [[11.03, 5.13, 10.95], [6.6, 10.21, 11.94], [3.13, 0.34, 14.17], [13.42, 7.59, 5.47], [8.31, 13.0, 7.98], [7.02, 12.88, 5.87], [7.77, 11.29, 2.98], [12.44, 11.61, 6.72], [1.22, 13.72, 8.21], [11.42, 11.36, 8.99], [0.96, 9.64, 8.13], [12.86, 10.5, 0.81], [14.35, 4.85, 13.03], [7.19, 4.06, 10.52], [0.03, 0.39, 3.2], [8.26, 6.08, 13.24], [5.73, 12.49, 0.08], [14.32, 13.46, 14.58], [1.86, 2.87, 11.28], [2.61, 2.13, 5.57], [13.6, 13.75, 6.12], [8.53, 9.63, 0.09], [3.69, 4.5, 8.41], [7.13, 1.01, 13.52], [14.34, 6.94, 1.69], [2.26, 7.19, 10.48], [9.46, 9.39, 6.19], [10.11, 9.06, 11.67], [1.76, 6.86, 3.1], [2.57, 2.96, 2.44], [9.37, 1.95, 1.96], [3.82, 10.77, 9.81], [11.14, 5.22, 7.15], [10.14, 4.5, 3.85], [4.62, 13.1, 8.69]], "Se": [[11.76, 7.52, 7.29], [6.02, 9.66, 9.72], [14.04, 4.75, 0.8], [14.18, 9.94, 6.13], [2.96, 0.16, 9.4], [12.15, 4.46, 5.15], [4.07, 1.61, 3.59], [5.83, 10.75, 1.69], [10.6, 8.49, 13.93], [9.12, 10.71, 8.4], [11.17, 13.49, 10.03], [8.85, 11.09, 11.84], [1.47, 13.73, 12.98], [4.32, 6.55, 9.47], [12.14, 9.71, 10.54], [0.71, 2.93, 3.94], [12.5, 0.24, 4.38], [0.41, 7.44, 8.94], [10.88, 3.82, 1.73], [2.6, 9.07, 2.89], [7.89, 13.48, 14.29], [4.22, 13.84, 1.31], [2.56, 9.2, 11.59], [9.74, 10.39, 2.09], [10.9, 11.08, 5.04], [1.8, 2.18, 0.3], [14.06, 2.75, 12.07], [7.41, 2.57, 0.65], [4.87, 11.76, 12.64], [14.01, 0.61, 7.96]], "Te": [[12.39, 8.07, 3.04], [12.06, 3.69, 9.04], [6.49, 6.26, 4.51], [10.41, 14.52, 7.82], [10.16, 3.61, 12.88], [12.54, 12.18, 13.28], [9.22, 6.95, 10.23], [8.63, 1.71, 11.32], [8.12, 13.74, 3.7], [0.28, 11.67, 9.63], [2.24, 5.42, 12.5], [10.73, 14.56, 0.87], [5.47, 2.69, 8.95], [9.06, 6.94, 3.63], [7.09, 6.62, 7.17], [6.07, 4.5, 12.93], [1.52, 13.23, 5.64], [12.88, 6.65, 11.92], [8.56, 2.55, 4.48], [0.11, 8.6, 14.29], [1.25, 3.83, 8.84], [13.28, 1.16, 0.85], [0.23, 11.99, 2.01], [8.65, 4.39, 7.42], [6.92, 13.78, 10.03], [3.35, 9.85, 7.31], [3.82, 4.72, 5.8], [7.19, 7.26, 0.93], [2.8, 9.03, 0.33], [6.86, 10.3, 5.28], [4.91, 14.2, 6.22], [4.78, 1.13, 12.32], [3.54, 5.34, 1.97], [6.01, 7.83, 12.95], [1.27, 6.38, 5.63]]}}, "density": {"method": "The volume that VASP's r²SCAN+rVV10 gave after the learned potential's quench.", "known_error": "It was about 4% under the measured density in 32 chalcogenide glasses and films.", "g_per_cm3": 4.98}, "thermal_conductivity": {"method": "Calculated by the harmonic theory of Allen and Feldman, in r²SCAN+rVV10 without spin, by our plane-wave PAW DFT code. That relaxed the cell's atoms again at its volume, to 0.003 eV/Å, and found its force constants by perturbation theory, at 300 eV and Γ. They were interpolated to 4×4×4 wavevectors, with the long-ranged forces of the Born charges. A mode's diffusivity sums its couplings to the others by the heat flux, and we gave that sum's delta function a Gaussian's standard deviation of 0.34 meV, which is four spacings of the lower half of the modes. The modes have Bose–Einstein statistics, and the structure is frozen at every temperature. Anharmonicity, the long free paths of sound waves, any electrons' heat and a film's interfaces are left out.", "known_error": "It usually reads low, and it failed its check on changes. For about 35 chalcogenide glasses and films at room temperature, it gave a median of about 0.75 of the measured value, and 0.6 to 1.15 for eight in ten. Most bulk selenides read about 0.7, as did Ge₂Sb₂Te₅, the best-measured film, while one laboratory's films and two Te-rich glasses mostly read high. It followed the changes among bulk Ge–Ga–Se glasses, but among like tellurides it did worse than assuming none. Other temperatures are unchecked, and many such glasses soften or crystallise below 600 K.", "at_300_k_w_per_m_k": 0.142, "along_x_y_and_z_at_300_k_w_per_m_k": [0.136, 0.131, 0.158], "by_temperature_w_per_m_k": {"100 K": 0.131, "150 K": 0.137, "200 K": 0.14, "250 K": 0.141, "300 K": 0.142, "400 K": 0.143, "500 K": 0.143, "600 K": 0.143}}, "dielectric_response": {"method": "Perturbation theory in r²SCAN+rVV10 by our DFT code, on one shifted k-point, with the ions' part from the harmonic modes at Γ. One soft mode can dominate that part in a cell.", "known_error": "These weren't checked against measurements, and defect levels in a quenched cell's gap can inflate them. In 99 chalcogenide cells the electronic constant was a median 6% above that of a method in VASP, and the static one 9%. In this cell, the program warned that the k-points may be too few for this response.", "electronic_dielectric_constant": 12.4, "static_dielectric_constant": 20.6, "mean_born_charges_e": {"Ge": 2.24, "Se": -1.67, "Te": -0.82}}, "run_times": ["r²SCAN+rVV10 relaxation, perturbation theory with a field and Allen–Feldman sums in our DFT code (100 atoms): 1,100 s on 16 vCPUs (AMD EPYC)."]}